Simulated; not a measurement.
{"formula": "K2Mn3(HPO3)4", "space_group": "R-3m", "property": "lattice thermal conductivity", "of": {"temperature_K": 600}, "method": {"name": "the phonons' Boltzmann equation with three-phonon, four-phonon and isotope scattering but none by spins, and wave-like tunnelling between branches, on forces from r²SCAN+U", "program": "The DFT code, phono3py 4.13 and FourPhonon 1.3, with our own scripts for the force constants", "known_error": "In our tests near 300 K, some in PBEsol, crystals that were too anharmonic for this method or had imaginary modes came out at 0.3 to 4 times the measured value."}, "notes": ["An element's sites are numbered in the order in which the structure lists them.", "Wavevectors q are in the reciprocal axes of the conventional cell.", "The remaining notes are on the crystal's structure and ground state.", "In our tests on oxides of divalent Mn or Ni, the gap in r²SCAN with a U was mostly too narrow, by up to 1.8 eV.", "r²SCAN+U can choose the wrong magnetic order, or give one to a crystal that really has none."], "caution": "Some of these results are doubtful; see the notes after them.", "values": {"conductivity_W_per_m_K": null}, "structure": {"cell": {"a": 5.452, "c": 35.162}, "sites": [["K", "6c", 0, 0, 0.1868], ["Mn", "3a", 0, 0, 0], ["Mn", "6c", 0, 0, 0.0847], ["H", "6c", 0, 0, 0.3438], ["H", "6c", 0, 0, 0.4019], ["P", "6c", 0, 0, 0.304], ["P", "6c", 0, 0, 0.4417], ["O", "18h", 0.1547, 0.8453, 0.5455], ["O", "18h", 0.1564, 0.8436, 0.7077]], "relaxed_in": "r²SCAN+U (U = 1.7 eV on Mn)", "starting_structure": "a measured one from the Crystallography Open Database"}, "ground_state": {"method": "r²SCAN+U", "program": "dft", "energy_above_hull_meV_per_atom": 0, "magnetic_order": "antiferromagnetic"}, "notes_on_the_results": {"notes": ["The conductivity isn't settled, since at 600 K the calculated widths of its phonons are on average 8.9% of their frequencies, and we trust this perturbation theory only up to 8%. Without four-phonon scattering, whose calculated rates are unsure once they are so high, the mean width would be 4.8%. The fitted force constants give no imaginary phonon.", "The solution itself came to 1.60 W/(m K), as a mean over directions. That and the figures below may be far off, and count as no values. In our tests, crystals that were too anharmonic mostly came out at 0.4 to 0.9 times their measured conductivities, but CuI at 4 times. The force constants were fitted to the forces in 28 randomly displaced supercells, with Born charges found by perturbation theory with PBEsol+U, on the crystal as relaxed in that, with a U of 3.9 eV on Mn.", "By direction, the solution came to 1.69 W/(m K) in the plane of a and b, and 1.43 along c.", "The forces are those of the antiferromagnetic state that was calculated, at 0 K. Its spins then have less symmetry than the crystal, so the fit averages the force constants over their domains, and misses the harmonic forces by 0.4%. Heat that the spins carry is left out, and so is their scattering of phonons. That scattering would lower the lattice's part, above all where the spins are disordered. In our test at 300 K, MnF₂, MnO and MnTe, and NiO and Fe₂O₃ with a U, came out at 0.7 to 1.4 times their measured conductivities, but Cr₂O₃ at 3.4 times.", "The heat capacity is 2.81 MJ/(m³ K). In displacements as large as classical thermal motion's, the cubic forces are 21% of the harmonic ones. The strongest bonds set that figure, which says little of a loosely held atom. Over all the modes, most of which carry little heat, the phonons' widths are on average 8.9% of their frequencies, and would be 4.8% without four-phonon scattering. Four-phonon collisions make 29% of the scattering of those that carry the heat.", "Half of the heat is carried by phonons below 65 cm⁻¹, and nine tenths below 185, in a spectrum that reaches 2498 and whose widest gap runs from 1173 to 2477. Half is carried by free paths of over 4.7 nm, in modes that hold 0.96% of the heat capacity. Half is carried by phonons that are faster than 2.9 km/s, and half by those that live longer than 1.5 ps. These medians follow whichever modes still carry the heat, so more scattering can raise them.", "By frequency, in steps of 100 cm⁻¹ from zero, the shares of the heat are 74, 17, 2, 0, 0 and 1%, with 5% above 600. By branch, counted from the lowest at each wavevector, the first 6 carry 17, 24, 11, 7, 11 and 4%, and the other 69 together 26%.", "These are the 8 modes with the largest shares of the heat on this mesh of 243 wavevectors, each with its number of equivalent wavevectors, its frequency, speed and lifetime, and their joint share: branch 3 at q = (1/9, 0, 0), ×6, 56 cm⁻¹, 6.8 km/s, 2.4 ps, 6.6%; branch 2 at q = (0, 1/9, 1), ×6, 40 cm⁻¹, 3.0 km/s, 9.7 ps, 5.7%; branch 2 at q = (1/9, 0, 0), ×6, 29 cm⁻¹, 3.4 km/s, 6.9 ps, 4.9%; branch 2 at q = (1/9, 0, 1), ×6, 40 cm⁻¹, 3.1 km/s, 6.9 ps, 4.1%; branch 5 at q = (0, 0, 1), a wave that triples the cell, ×2, 46 cm⁻¹, 4.5 km/s, 5.5 ps, 3.3%; branch 5 at q = (1/9, 0, 1), ×6, 65 cm⁻¹, 5.2 km/s, 1.5 ps, 2.5%; branch 1 at q = (1/9, 0, 0), ×6, 18 cm⁻¹, 2.4 km/s, 7.0 ps, 2.4%; branch 1 at q = (1/9, 1/9, 1), ×12, 48 cm⁻¹, 2.9 km/s, 2.8 ps, 2.3%. The modes nearest Γ also stand for the longer waves that the mesh misses, so their shares, and those of the lowest frequencies, depend on the mesh. The four-phonon rates are sampled at random, so the lifetime and share of a mode that is scattered mostly that way can be far off.", "It would be 37% higher without four-phonon scattering, the same with one isotope of each element, and the same by relaxation times, which treat every collision as resisting the flow. Tunnelling between modes gives 44% of it, or 0.70 W/(m K), which is left out of the shares of the heat above. Our own correction for the longest sound waves, which phono3py's mesh samples poorly, gives 8% of the conductivity. In grains of 100 nm, whose walls scatter every phonon, it is 1.52 W/(m K), or 95% as much. That includes 0.70 W/(m K) of tunnelling, which was calculated again with the walls' scattering added to the modes' widths. Of the heat in those grains, tunnelling aside, half is carried below 66 cm⁻¹ and nine tenths below 197, and the lowest three branches carry 50%. With tunnelling, the conductivity within such a grain is 1.62 W/(m K) along a, 1.62 along b and 1.33 along c. Tunnelling isn't calculated again for the mean values without four-phonon scattering and with one isotope of each element, but is held at 0.70 W/(m K).", "By the fitted force constants, the lowest optical mode at Γ is 60 cm⁻¹, moving the atoms mostly perpendicular to c, with 36% of its kinetic energy on Mn (30% on Mn1), 31% on O (21% on O2), 18% on P (11% on P1) and 15% on K; and the lowest mode of the waves that double the cell, at q = (0, 0, 3/2), is 32 cm⁻¹, moving the atoms mostly perpendicular to c, with 29% of its kinetic energy on O (27% on O1), 26% on Mn (26% on Mn2), 25% on K and 19% on P (17% on P2). Under 40 cm⁻¹ the fit can be off by tens of cm⁻¹, and can hide a weak instability. A mode can be low because its atoms are heavy, so these shares needn't show which atom is held most loosely.", "At 600 K its phonons are strongly damped. Heat then also shifts their frequencies, which is left out, and can change the value by a third or more. Hydrogen's zero-point motion is large, and its effect on the force constants is left out. In our test, r²SCAN gave LiH 1.5 times its measured conductivity, and NaH 3 times a pressed pellet's.", "A separate calculation of its harmonic spectrum, by frozen waves, found no imaginary mode at its own wavevectors."]}, "run_times": {"this_property": ["Drawing of randomly displaced supercells: 4 s on 4 vCPUs (AMD EPYC).", "r²SCAN+U single point, 32 runs (spin-polarised): from 26 s (200 atoms, 2 k-points) to 2.3 min (250 atoms, 4 k-points) on 16 vCPUs (AMD EPYC), summing to 30 min.", "PBEsol+U single point, 2 runs (50 atoms, spin-polarised): 13 s (18 k-points) and 19 s (60 k-points) on 16 vCPUs (AMD EPYC).", "PBEsol+U relaxation (50 atoms, 18 k-points, spin-polarised, 6 steps): 18 s on 16 vCPUs (AMD EPYC).", "PBEsol+U single point with band energies, 2 runs (50 atoms, 60 k-points, spin-polarised): 36 s (bands at 21 k-points) and 56 s (bands at 55 k-points) on 16 vCPUs (AMD EPYC).", "PBEsol+U DFPT permittivity and Born charges with their ground state (50 atoms, 18 k-points, further k-points of its own for the field's response, spin-polarised): 68 s on 16 vCPUs (AMD EPYC).", "phono3py and FourPhonon, phonon Boltzmann transport with three-phonon scattering and randomly sampled four-phonon processes, after a fit of force constants to given forces (25 atoms, 243 three-phonon q-points): 8.2 min on 16 vCPUs (AMD EPYC).", "Together these used 11 vCPU-hours."]}}